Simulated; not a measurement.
{"formula": "LaMgFe2O6", "space_group": "P1", "property": "relaxed structure and formation energy", "method": {"name": "r²SCAN+U (U = 2.5 eV on Fe)", "program": "dft", "known_error": "On oxides and halides with a U in our tests, it missed measured formation enthalpies by 0.03 eV per atom and volumes by 1% on average. Its competing phases and elements may have used any of our builds. Put on one zero, their energies agreed within 0.13 meV per atom in nine of ten, but about one magnetic run in fifty ended in another state."}, "notes": ["A learned potential took the relaxation's first steps, and DFT finished it. No distortion of lower symmetry was looked for, except any that an order of spins or orbitals brings, so the crystal may be unstable against one.", "The hull is built from a list of measured and predicted phases of these elements, in the same method. Most of those were relaxed by a learned potential and then loosely by DFT, which in a few left the potential's cell as it was.", "The energies of the metals with a U, and of O₂, F₂ and Cl₂, each have a shift that is fitted to measured formation enthalpies.", "A label such as La1 counts that element's sites, in the structure's order.", "The formation energy is relative to double hcp La, hcp Mg, Fe's fitted energy and O₂'s fitted energy.", "In our tests on oxides, the gap in r²SCAN with a U missed measured ones by 0.5 eV on average, and was about as often too wide as too narrow.", "r²SCAN+U can choose the wrong magnetic order, or give one to a crystal that really has none."], "caution": "Some of these results are doubtful; see the notes after them.", "structure": {"cell": {"a": 5.345, "b": 5.483, "c": 7.569, "alpha": 91.82, "beta": 90.18, "gamma": 90.01}, "sites": [["La", "1a", 0, 0, 0], ["La", "1a", 0.4946, 0.4888, 0.4847], ["Mg", "1a", 0.4995, 0.5832, 0.9498], ["Mg", "1a", 0.9931, 0.9052, 0.5359], ["Fe", "1a", 0.4957, 0.9939, 0.2465], ["Fe", "1a", 0.4985, 0.0125, 0.7381], ["Fe", "1a", 0.9943, 0.4931, 0.2384], ["Fe", "1a", 0.9977, 0.4759, 0.7475], ["O", "1a", 0.0568, 0.5314, 0.4872], ["O", "1a", 0.2084, 0.7891, 0.7717], ["O", "1a", 0.2416, 0.226, 0.2097], ["O", "1a", 0.2872, 0.7064, 0.1827], ["O", "1a", 0.3199, 0.3143, 0.7997], ["O", "1a", 0.379, 0.9976, 0.4859], ["O", "1a", 0.561, 0.9633, 0.0005], ["O", "1a", 0.7048, 0.7047, 0.7145], ["O", "1a", 0.731, 0.2493, 0.2775], ["O", "1a", 0.7722, 0.7891, 0.3058], ["O", "1a", 0.8178, 0.1737, 0.6863], ["O", "1a", 0.878, 0.4936, 0.9987]], "relaxed_in": "r²SCAN+U (U = 2.5 eV on Fe)", "before_relaxation": {"source": "a calculated one from the Alexandria database", "space_group": "Pmn2_1", "cell": {"a": 7.693, "b": 5.499, "c": 5.352}, "sites": [["La", "2a", 0, 0.2173, 0], ["Mg", "2a", 0, 0.6926, 0.4643], ["Fe", "4b", 0.2479, 0.7501, 0.9918], ["O", "2a", 0, 0.2959, 0.5694], ["O", "2a", 0, 0.7711, 0.8596], ["O", "4b", 0.1911, 0.9497, 0.2997], ["O", "4b", 0.1949, 0.4838, 0.2244]]}}, "values": {"formation_energy_eV_per_atom": -2.357, "energy_above_hull_meV_per_atom": 110, "band_gap_eV": 0.22, "gap_is_direct": false, "least_direct_gap_eV": 0.27, "density_g_per_cm3": 5.56, "volume_Å3_per_atom": 11.09, "magnetic_order": "ferrimagnetic", "kind_of_order_is_decided_in_this_method": true, "net_moment_μB_per_formula_unit": 4.0, "dimensions_of_bonding": 3, "is_polar": true, "nearest_neighbours_Å": {"Fe–O": 1.89, "Mg–O": 2.06, "La–O": 2.33}, "neighbours": {"La1 and La2": "10 O at 2.33 to 2.91 Å [2 more O at 3.01 to 3.09 Å]", "Mg1 and Mg2": "6 O at 2.06 to 2.37 Å", "Fe1": "6 O at 1.89 to 1.98 Å [FeO₆ octahedron, angles 80 to 97°]", "Fe2 and Fe3": "6 O at 1.92 to 2.06 Å [FeO₆ octahedron, angles 78 to 98°]", "Fe4": "6 O at 1.96 to 2.06 Å [FeO₆ octahedron, angles 81 to 98°]", "O1 and O7": "2 Fe at 1.90 to 2.04 Å, 1 Mg at 2.10 to 2.13 Å and 1 La at 2.35 to 2.36 Å", "O2 and O8": "2 Fe at 2.00 to 2.06 Å, 2 Mg at 2.22 to 2.37 Å and 1 La at 2.33 to 2.36 Å", "O3 and O9": "2 Fe at 1.89 to 1.98 Å (164 to 165° apart) and 2 La (1 at 2.36 to 2.38 and 1 at 2.83 to 2.86 Å)", "O4, O5, O6, O10, O11 and O12": "2 Fe at 1.92 to 2.06 Å, 1 Mg at 2.06 to 2.19 Å and 2 La at 2.63 to 2.91 Å"}, "shortest_distances_of_other_pairs_Å": {"Mg–Fe": 2.89, "La–Fe": 3.2, "La–Mg": 3.52, "Fe–Fe": 3.68}, "lowest_mixture_of_other_formulas": [{"formula": "LaFeO3", "space_group": "Pnma", "share_of_atoms": 0.5, "formation_energy_eV_per_atom": -2.848, "structure_is_from": "the Materials Project"}, {"formula": "MgFe2O4", "space_group": "P4_122", "share_of_atoms": 0.35, "formation_energy_eV_per_atom": -2.111, "structure_is_from": "the Materials Project"}, {"formula": "MgO", "space_group": "Fm-3m", "share_of_atoms": 0.1, "formation_energy_eV_per_atom": -3.047, "structure_is_from": "the Materials Project"}, {"formula": "O2", "share_of_atoms": 0.05}], "energy_above_that_mixture_meV_per_atom": 110}, "notes_on_the_results": {"notes": ["The crystal's relaxation moved far from the starting structure.", "The crystal's relaxation began in space group Pmn2_1 with 20 atoms in the primitive cell, and didn't keep that symmetry.", "Through its 10 O, each La shares faces with 4 Fe, edges with 3 Mg and 4 Fe, and corners with 8 La and 3 Mg. Through its 6 O, each Mg shares a face with 1 Fe, edges with 3 La and 3 Fe, and corners with 3 La, 2 Mg (Mg–O–Mg 161°) and 3 Fe. Through their 6 O, Fe1 and Fe3 each share faces with 3 La, edges with 1 La and 1 Mg, and corners with 2 Mg and 6 Fe (Fe–O–Fe 142 to 165°). Through their 6 O, Fe2 and Fe4 each share faces with 1 La and 1 Mg, edges with 3 La and 2 Mg, and corners with 1 Mg and 6 Fe (Fe–O–Fe 139 to 158°).", "Another structure of this formula, one from the Materials Project in space group Pmn2_1, lies 7 meV per atom above the crystal.", "Against the structure on which the magnetic orders were first compared, the lowest one's relaxation strains the crystal by up to 1.6% and shifts atoms by up to 0.34 Å.", "Occupations of the d shells' natural orbitals, out of 1 for each spin, with U = 2.5 eV on Fe: Fe1, majority 1.00 × 2, 0.99, 0.84, 0.81 and minority 0.34, 0.33, 0.17 × 3; Fe3, majority 1.00 × 2, 0.99, 0.95, 0.92 and minority 0.31, 0.24, 0.14, 0.13, 0.12; Fe2, majority 1.00 × 3, 0.98, 0.95 and minority 0.30, 0.25, 0.11 × 2, 0.10; Fe4, majority 1.00 × 3, 0.98 × 2 and minority 0.28, 0.26, 0.11, 0.10 × 2.", "The electrons with a U may settle in several states, and this is the lowest that a search found in this cell.", "The band gap is indirect, from the zone-boundary point k = (0.5, 0, −0.5) to the zone-boundary point k = (0, 0.5, 0). Both edges of the gap belong to the majority spin. The least direct gap within one spin lies at a point near k = (0.05, 0.4, −0.5). Here k is in the reciprocal axes of the conventional cell."]}, "run_times": {"relaxation_and_ground_state": ["The learned potential PET-OMat, first guess at the structure, which DFT may not use (20 atoms): 8 s on 4 vCPUs (AMD EPYC).", "r²SCAN+U single point, 15 runs (20 atoms): from 15 s (24 k-points, spin-polarised, light settings) to 70 s (96 k-points, spin-polarised, light settings) on 4 vCPUs, summing to 11 min.", "r²SCAN+U single point, 41 runs (spin-polarised): from 8 s (20 atoms, 36 k-points) to 83 s (40 atoms, 100 k-points) on 16 vCPUs, summing to 21 min.", "r²SCAN+U search for the lowest filling of the orbitals, 4 runs (20 atoms, spin-polarised, light settings): from 50 s to 2.1 min (both of those: 12 k-points) on 4 vCPUs (Intel Xeon), summing to 5.7 min.", "r²SCAN+U relaxation, 12 runs (spin-polarised): from 43 s (20 atoms, 200 k-points, 7 steps) to 5.6 min (20 atoms, 192 k-points, 9 steps) on 16 vCPUs, summing to 24 min.", "r²SCAN+U single point with band energies, 4 runs (20 atoms, 192 k-points, spin-polarised): from 38 s (bands at 114 k-points) to 1.9 min (bands at 295 k-points) on 16 vCPUs, summing to 4.7 min.", "Together these used 14 vCPU-hours."]}}